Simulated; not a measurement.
{"formula": "Ir2HfAl", "space_group": "I4/mmm", "property": "electron–phonon coupling and superconductivity", "method": {"name": "Harmonic phonons and their coupling to the electrons by linear response in PBEsol, with spin–orbit coupling, and then the isotropic Eliashberg equations, with an assumed μ* of 0.13, the conventional value (arXiv:cond-mat/9604124), which we take at the phonons' root mean square energy", "program": "dft", "known_error": "In our tests on 11 heavy superconductors it gave 0.4 to 3.4 times the measured transition temperatures, and typically 0.8 times."}, "notes": ["The mesh of phonons stands for a supercell 13 Å wide. The electrons' smearing of 0.4 eV, with which the phonons were calculated, can hide a weak charge-density wave. For the sums over the Fermi surface, the phonons and their coupling were interpolated onto a much denser mesh.", "A transition temperature of zero means that none was found down to 0.1 K.", "It's in PBEsol since we don't run r²SCAN's linear response with spin–orbit coupling."], "caution": "Some of these results are doubtful; see the notes after them.", "values": {"electron_phonon_coupling_lambda": 0.24, "lambda_by_the_element_that_moves": {"Ir": 0.15, "Hf": 0.06, "Al": 0.03}, "three_lowest_branches_share_of_lambda_percent": 65, "most_strongly_coupled_share_of_the_zone_that_gives_half_of_lambda_percent": 27, "superconducting_temperature_K": 0.0, "superconducting_temperature_at_other_mu_star_K": {"0.10": 0, "0.16": 0}, "superconducting_temperature_anisotropic_K": 0.0, "sommerfeld_coefficient_with_phonon_enhancement_mJ_per_K2_per_mol_of_formula_units": 2.4, "states_of_both_spins_at_fermi_level_per_eV_per_atom": 0.21, "plasma_energy_eV": 5.1, "root_mean_square_fermi_speed_1e6_m_per_s": 0.85, "coupling_weighted_logarithmic_mean_phonon_energy_meV": 11, "coupling_weighted_root_mean_square_phonon_energy_meV": 16, "lambda_times_mean_square_phonon_energy_meV2": 64, "phonon_energy_below_which_half_of_lambda_lies_meV": 10, "highest_phonon_energy_meV": 42}, "structure": {"cell": {"a": 4.226, "c": 6.963}, "sites": [["Ir", "4d", 0, 0.5, 0.25], ["Hf", "2a", 0, 0, 0], ["Al", "2b", 0, 0, 0.5]], "relaxed_in": "r²SCAN", "starting_structure": "a calculated one from the Open Quantum Materials Database"}, "ground_state": {"method": "r²SCAN", "program": "dft", "energy_above_hull_meV_per_atom": 0, "magnetic_order": "none"}, "notes_on_the_results": {"notes": ["The values aren't for the structure given, but for the one to which it relaxes again in PBEsol without spin–orbit coupling, where its volume is 1.1% smaller.", "With an eighth of the points on the mesh for the Fermi surface, λ comes out within 1%. The full mesh's density of states is within 3% of the converged one. The phonons' own mesh wasn't refined. The phonons were calculated directly at none of the wavevectors that would double the primitive cell, so an instability there could be missed."]}, "run_times": {"this_property": ["PBEsol single point (4 atoms, 144 k-points): 4 s on 4 vCPUs (Intel Xeon).", "PBEsol relaxation, 2 runs (4 atoms): 9 s (600 k-points, 5 steps) and 20 s (3,456 k-points, 4 steps) on 4 vCPUs (Intel Xeon).", "PBEsol+SOC DFPT electron–phonon coupling with its ground state, Boltzmann resistivity and Eliashberg equations (4 atoms, 9×9×9 k-mesh, 3×3×3 q-mesh, 20×20×20 fine k- and q-mesh): 56 min on 60 vCPUs (Intel Xeon).", "Together these used 56 vCPU-hours."]}}